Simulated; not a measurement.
{"formula": "La5GeS4", "space_group": "I4/m", "property": "electric field gradients and quadrupole couplings", "method": {"name": "r²SCAN+rVV10", "program": "dft", "known_error": "In our tests on 74 crystals, 83 quadrupole couplings of various elements lay typically 10% from the measured ones, and within 25% four times in five, though small ones can be far off."}, "notes": ["The gradients are for atoms at rest. Vzz is the tensor's principal value of largest size. A coupling is the size of eQVzz/h, for the isotope's tabulated quadrupole moment Q (Stone, IAEA, INDC(NDS)-0833, 2021). A site's number counts its element's sites in the structure's order."], "caution": "Some of these results are doubtful; see the notes after them.", "values": {"sites": {"La1": {"Vzz_1e21_V_per_m2": -11.6, "asymmetry": 0.0, "Vzz_axis": "along c (towards a neighbouring Ge)", "isotope": "139La", "quadrupole_coupling_size_MHz": 57.6, "highest_NQR_line_MHz": 12.3}, "La2": {"Vzz_1e21_V_per_m2": -5.46, "asymmetry": 0.14, "Vzz_axis": "at right angles to c (along its bonds to Ge and S)", "isotope": "139La", "quadrupole_coupling_size_MHz": 27.2, "highest_NQR_line_MHz": 5.82}, "Ge": {"Vzz_1e21_V_per_m2": 2.6, "asymmetry": 0.0, "isotope": "73Ge", "quadrupole_coupling_size_MHz": 12.3, "highest_NQR_line_MHz": 2.06}, "S": {"Vzz_1e21_V_per_m2": -0.4, "asymmetry": 0.84, "isotope": "33S", "quadrupole_coupling_size_MHz": 0.674, "highest_NQR_line_MHz": 0.375}}}, "structure": {"cell": {"a": 9.42, "c": 5.946}, "sites": [["La", "2a", 0, 0, 0], ["La", "8h", 0.1987, 0.399, 0], ["Ge", "2b", 0, 0, 0.5], ["S", "8h", 0.1018, 0.699, 0]], "relaxed_in": "r²SCAN+rVV10", "starting_structure": "a calculated one from the Alexandria database"}, "ground_state": {"method": "r²SCAN+rVV10", "program": "dft", "energy_above_hull_meV_per_atom": 1, "magnetic_order": "none"}, "notes_on_the_results": {"notes": ["At Ge and S, a coarser mesh of k-points may change the gradient by up to a quarter, or by 0.04 × 10²¹ V/m² where it is small.", "Where the asymmetry is near 1, Vzz's sign and axis say little."]}, "run_times": {"this_property": ["r²SCAN+rVV10 single point with electric field gradients, 2 runs (10 atoms): 16 s (2,048 k-points) and 16 s (768 k-points) on 16 vCPUs (AMD EPYC)."]}}